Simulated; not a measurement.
{"formula": "Ga2S3", "space_group": "R-3m", "property": "electronic permittivity and Born charges", "method": {"name": "HSE06 perturbation theory, with the ions held, on the structure from r²SCAN+rVV10", "program": "dft", "known_error": "In our tests of HSE06 on 19 crystals without moments, the electronic permittivity was typically 2% from the measured one, and at worst 35% too low."}, "notes": ["Those differ slightly, which adds to the error of any difference between the runs, and can by itself fail a check.", "The indices and the reflectance, at normal incidence, hold well below the gap and above the vibrations, and the polarisability is by Clausius and Mossotti's relation. A single permittivity is a mean over directions, and the single index and the reflectance follow from the mean electronic permittivity. The principal indices are listed lowest first, and the birefringence is their spread.", "Tensors have x along a and y in the plane of a and b, and a Born tensor is that of the atom at its site's listed position, with a row for each direction of the field. An element's sites are numbered in the structure's order."], "caution": "Some of these results are doubtful; see the notes after them.", "structure": {"cell": {"a": 3.527, "c": 26.258}, "sites": [["Ga", "6c", 0, 0, 0.3979], ["S", "3a", 0, 0, 0], ["S", "6c", 0, 0, 0.2256]], "relaxed_in": "r²SCAN+rVV10", "starting_structure": "a calculated one from the Materials Cloud three-dimensional crystals database, as copied in the data set Massive Atomic Diversity"}, "values": {"electronic_permittivity": 7.54, "refractive_index": 2.75, "principal_refractive_indices": [2.476, 2.871, 2.871], "birefringence": 0.395, "reflectance_below_the_gap": 0.217, "electronic_polarisability_Å3_per_formula_unit": 15.4, "electronic_permittivity_tensor": [[8.24, 0, 0], [0, 8.24, 0], [0, 0, 6.13]], "born_charges_e": [{"site": "Ga", "mean": 3.41, "tensor": [[4.09, 0, 0], [0, 4.09, 0], [0, 0, 2.04]]}, {"site": "S1", "mean": -3.22, "tensor": [[-3.76, 0, 0], [0, -3.76, 0], [0, 0, -2.14]]}, {"site": "S2", "mean": -1.8, "tensor": [[-2.21, 0, 0], [0, -2.21, 0], [0, 0, -0.97]]}]}, "measured": ["Measured on Ga2S3 (γ, F-43m): electronic permittivity 5.8 (298 K, infrared reflectivity).", "Measured on Ga2S3 (β, monoclinic, Cc): size of the birefringence 0.0239 (single crystal)."], "ground_state": {"method": "r²SCAN+rVV10", "program": "dft", "energy_above_hull_meV_per_atom": 144, "magnetic_order": "none"}, "notes_on_the_results": {"notes": ["Where the gap without exact exchange is narrow or closed, as it is here, HSE06's electronic permittivity can be far off.", "The structure's stability wasn't tested in HSE06. In r²SCAN+rVV10 a vibration at Γ is imaginary, at 175i cm⁻¹.", "The remaining notes are on the crystal's structure and ground state.", "The crystal lies 144 meV per atom above another structure of this formula, a measured one (COD 8101056) in space group Cc.", "At its size, the gap in r²SCAN+rVV10 is typically 20 to 40% too narrow, by our tests, and can be under half the real one."]}, "run_times": {"this_property": ["HSE06 single point (5 atoms, 100 k-points): 8 s on 16 vCPUs (AMD EPYC).", "HSE06 DFPT permittivity and Born charges with their ground state (5 atoms, 100 k-points): 4.2 min on 16 vCPUs (AMD EPYC).", "HSE06 DFPT permittivity and Born charges with their ground state (5 atoms, 432 k-points, 576-point k-mesh for the field's response in a reduced basis, 1,944-point k-mesh for the sum of the electric susceptibility, 48-point k-mesh for the exact exchange in that response): 13 min on 32 vCPUs (AMD EPYC).", "r²SCAN DFPT permittivity and Born charges with their ground state (5 atoms, 100 k-points): 48 s on 4 vCPUs (AMD EPYC).", "r²SCAN DFPT permittivity and Born charges with their ground state (5 atoms, 338 k-points, further k-points of its own for the field's response): 69 s on 4 vCPUs (Intel Xeon 6975P-C).", "Together these used 8.0 vCPU-hours."]}}